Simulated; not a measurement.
{"formula": "Mn4CrTe8", "space_group": "C2/m", "property": "electric field gradients and quadrupole couplings", "method": {"name": "r²SCAN+rVV10", "program": "dft", "known_error": "In our tests on 74 crystals, none a known magnet or with a U, 83 quadrupole couplings lay typically 10% from the measured ones, but small ones can be far off, and in four salts with nearly degenerate d orbitals Fe's Mössbauer splittings were mostly 1.6 to 3 times too large."}, "notes": ["The gradients are for atoms at rest. Vzz is the tensor's principal value of largest size. A coupling is the size of eQVzz/h, for the isotope's tabulated quadrupole moment Q (Stone, IAEA, INDC(NDS)-0833, 2021). A site's number counts its element's sites in the structure's order.", "Spin–orbit coupling is left out, which can move the gradients at and beside Te. In our tests it moved some heavy elements' by next to nothing, and Bi's in Bi₂Se₃ by over half.", "The gradients are those of the magnetic state, whose order, uneven filling of the orbitals or slight distortion can give a site a gradient or an asymmetry that the structure's symmetry forbids. Where it makes a site's atoms differ, the largest is given. An NQR line leaves out the hyperfine field of that order, which would split it.", "The remaining notes are on the crystal's structure and ground state.", "r²SCAN+rVV10 can give a metal moments that are too large, or that the real one lacks, and can choose the wrong order."], "caution": "Some of these results are doubtful; see the notes after them.", "structure": {"cell": {"a": 12.102, "b": 7.995, "c": 9.091, "beta": 130.74}, "sites": [["Mn", "4g", 0, 0.2668, 0], ["Mn", "4i", 0.2661, 0, 0.5118], ["Cr", "2c", 0, 0, 0.5], ["Te", "4i", 0.0308, 0, 0.8282], ["Te", "4i", 0.4472, 0, 0.168], ["Te", "8j", 0.2065, 0.2489, 0.6711]], "relaxed_in": "r²SCAN+rVV10", "starting_structure": "a calculated one, made by putting other elements into a structure from the Materials Project or the Crystallography Open Database and relaxing it with the learned potential PET-OMat"}, "values": {"sites": {"Mn1": {"Vzz_1e21_V_per_m2": 0.66, "asymmetry": 0.81, "Vzz_axis": "towards a neighbouring Te", "isotope": "55Mn", "quadrupole_coupling_size_MHz": 5.24, "highest_NQR_line_MHz": 1.43}, "Mn2": {"Vzz_1e21_V_per_m2": -0.96, "asymmetry": 0.05, "Vzz_axis": "towards a neighbouring Te", "isotope": "55Mn", "quadrupole_coupling_size_MHz": 7.67, "highest_NQR_line_MHz": 2.3}, "Cr": {"Vzz_1e21_V_per_m2": -0.42, "asymmetry": 0.06, "isotope": "53Cr", "quadrupole_coupling_size_MHz": 1.51, "highest_NQR_line_MHz": 0.756}, "Te1": {"Vzz_1e21_V_per_m2": 7.26, "asymmetry": 0.2}, "Te2": {"Vzz_1e21_V_per_m2": 4.84, "asymmetry": 0.54}, "Te3": {"Vzz_1e21_V_per_m2": 5.03, "asymmetry": 0.95}}}, "ground_state": {"method": "r²SCAN+rVV10", "program": "dft", "energy_above_hull_meV_per_atom": 10, "magnetic_order": "ferromagnetic"}, "notes_on_the_results": {"notes": ["At Mn2, a coarser mesh of k-points changes the gradient by 6%.", "By Löwdin's projections, Mn1's d orbitals hold 5.45 electrons, and dxy + dx²−y² − (dxz + dyz)/2 − dz² is +0.01, with z along the axis of Vzz; Mn2's d orbitals hold 5.46 electrons, and dxy + dx²−y² − (dxz + dyz)/2 − dz² is −0.01, with z along the axis of Vzz. These counts move charge from anions to cations, so they compare only between sites with like neighbours, and to about 0.03 electron. A positive imbalance makes Vzz more positive, but uneven p orbitals, which aren't counted, often outweigh it.", "At Cr, Te1, Te2 and Te3, a coarser mesh of k-points may change the gradient by up to a quarter, or by 0.04 × 10²¹ V/m² where it is small.", "Where the asymmetry is near 1, Vzz's sign and axis say little."]}, "run_times": {"this_property": ["r²SCAN+rVV10 single point with electric field gradients, 2 runs (13 atoms, spin-polarised): 66 s (256 k-points) and 3.0 min (576 k-points) on 16 vCPUs (AMD EPYC).", "r²SCAN+rVV10 single point (13 atoms, 256 k-points, spin-polarised): 72 s on 16 vCPUs (AMD EPYC).", "Together these used 84 vCPU-minutes."]}}